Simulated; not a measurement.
{"formula": "GdPaRu2", "space_group": "P4/mmm", "property": "optical response and colour of a metal", "method": {"name": "r²SCAN", "program": "dft", "known_error": "In our tests on 21 metals, its reflectance near 633 nm missed the measured one by 4 percentage points in the median, but by 19 to 28 in copper, TiN and AuAl₂, and in an earlier test by 38 in VN."}, "notes": ["The spectrum is that of independent particles, without local fields or spin–orbit coupling. The free electrons' damping isn't calculated, but taken as 0.1 eV. The transitions between bands are smeared by 0.1 eV, and their lifetimes, which would smooth peaks and dips, are left out.", "A reflectance is a flat surface's at normal incidence, and the colour is that of its mirror reflection in daylight. They and ε are means over polarisations. The film is free-standing and has that mean ε, and the sunlight is AM1.5G. The sphere is far smaller than the wavelength, and a value for a range is a mean over photon energy. The dip is the lowest clear local minimum from 390 to 750 nm, and its place is only rough.", "These are the figures of the magnetic order that is given, and can change much with that order. The plasma energy and colour can be far off if the moments are false. Correlation, which makes the electrons of a narrow f band heavier, is left out, so the real plasma energies are probably lower. r²SCAN misplaces the f levels of Gd and Pa, so the transitions from or to them are unreliable.", "The lowest plasmon is taken as the first energy at which ε₁ rises through zero with an ε₂ under 2, or under 5 if that zero is sharp. The strongest peak of energy loss can lie far higher. Over 8 eV ε₁ often grazes zero, so the plasmon can be many eV wide, and another zero could have counted. Its energy hasn't been tested against measurement.", "The remaining notes are on the crystal's structure and ground state.", "Few compounds of Pa have been made, so a missing competing phase is likelier than usual.", "DFT can miss strong correlation in the 5f bands of protactinium, so the real states at the Fermi level may be quite different.", "r²SCAN can choose the wrong magnetic order in a metal."], "values": {"unscreened_plasma_energy_of_free_electrons_eV": 4.19, "least_unscreened_plasma_energy_over_polarisations_eV": 3.66, "polarisation_of_plasmon_and_onset": "across c", "lowest_plasmon_eV": 12.92, "interband_onset_eV": null, "reflectance_percent": {"450 nm": 54, "550 nm": 52, "633 nm": 51, "650 nm": 52}, "permittivity_at_633_nm": {"ε1": 5.8, "ε2": 22}, "dip_in_reflectance": {"wavelength_nm": 620, "reflectance_percent": 51}, "interband_ε2": {"0.5 eV": 87, "0.75 eV": 52, "1 eV": 30, "1.25 eV": 22, "1.5 eV": 21, "2 eV": 21, "3 eV": 23, "5 eV": 11}, "colour_CIELAB": {"L*": 77, "a*": 0, "b*": -2, "C*": 2}, "sunlight_absorbed_by_an_opaque_piece_percent": 42, "daylight_through_a_10_nm_film_percent": 20, "width_of_hyperbolic_range_eV": 0.0, "absorption_of_a_small_sphere_in_water_um2_per_um3": {"400 to 700 nm": 10, "700 to 1350 nm": 5.6}, "mean_interband_ε2_from_800_to_2500_nm": 38}, "structure": {"cell": {"a": 3.415, "c": 6.985}, "sites": [["Gd", "1a", 0, 0, 0], ["Pa", "1b", 0, 0, 0.5], ["Ru", "2h", 0.5, 0.5, 0.2875]], "relaxed_in": "r²SCAN", "starting_structure": "a calculated one from the Open Quantum Materials Database"}, "ground_state": {"method": "r²SCAN", "program": "dft", "energy_above_hull_meV_per_atom": 39, "magnetic_order": "ferromagnetic"}, "notes_on_the_results": {"notes": ["The free electrons' plasma energy is 4.19 eV (4.4 across c and 3.7 along c). The plasmon is given for light polarised across c, where the crystal conducts best. That polarisation's ε₁ first rises through zero at 1.42 eV, but with an ε₂ of 22 that is too damped to count as a plasmon. The lowest zero that is sharp, or has little loss, is the plasmon at 12.92 eV.", "For light polarised across c, the ε₂ of the transitions between bands is already over 1 at 0.3 eV, the lowest energy that is looked at, so no onset is given. A clear window, in which it stays under 1 just above the plasmon, is looked for only where the plasmon lies under 5 eV.", "At 633 nm, depending on the polarisation, it reflects 53% across c and 47% along c, a contrast of 6 points.", "The absorption of a small sphere of it in water has no strong, clear peak between 0.5 and 5 eV, but rises to 44 μm² per μm³ by 5 eV. The sphere's plasmon needs ε₁ near −3.5 and a small ε₂.", "From 2.99 eV to 3.54 eV, ε₁ is negative for one polarisation and positive for another, and that is the widest of several such stretches. But to count as hyperbolic it has to be larger in size than ε₂ in both, and no such range is 0.05 eV wide. Within that stretch it comes nearest at 3.36 eV, where ε is −2.3 + 20i across c and 2.5 + 21i along c."]}, "run_times": {"this_property": ["r²SCAN single point with independent-particle optics (4 atoms, 2,700 k-points, 58 empty bands, k·p interpolation between the k-points, spin-polarised): 73 min on 4 vCPUs (Intel Xeon)."]}}